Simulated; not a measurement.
{"formula": "MoPt12Al3", "space_group": "P4/mmm", "property": "plasma frequency and Fermi velocity", "method": {"name": "r²SCAN", "program": "The DFT code and BoltzTraP2 26.3.1", "known_error": "In our tests on 28 metals, its plasma frequencies missed the measured ones by 13% in the median and were mostly too high, most of all in the magnets Fe and FeSn, at 1.7 and 2.6 times the measured."}, "notes": ["BoltzTraP2 interpolated the bands from 1467 irreducible k-points. The sums over the Fermi surface are at 300 K, without spin–orbit coupling. The plasma frequency is Drude's, unscreened. All electrons are taken to have one mean free path λ, which isn't calculated. Correlations that make electrons heavier are left out.", "These are the figures of the magnetic order that is given, and can change much with that order.", "The remaining notes are on the crystal's structure and ground state.", "r²SCAN can give a metal moments that are too large, or that the real one lacks, and can choose the wrong order."], "caution": "The crystal's structure or ground state is in some doubt; see the notes after the results.", "structure": {"cell": {"a": 3.906, "c": 15.617}, "sites": [["Mo", "1a", 0, 0, 0], ["Pt", "1c", 0.5, 0.5, 0], ["Pt", "1d", 0.5, 0.5, 0.5], ["Pt", "2h", 0.5, 0.5, 0.2499], ["Pt", "4i", 0, 0.5, 0.1244], ["Pt", "4i", 0, 0.5, 0.3759], ["Al", "1b", 0, 0, 0.5], ["Al", "2g", 0, 0, 0.2587]], "relaxed_in": "r²SCAN", "starting_structure": "a calculated one from the Alexandria database"}, "values": {"plasma_frequency_eV": 3.03, "rms_fermi_velocity_1e5_m_per_s": 3.12, "resistivity_times_mean_free_path_1e-16_ohm_m2": 18.5, "lowest_plasma_frequency_eV": 2.14, "highest_plasma_frequency_eV": 3.39, "resistivity_times_mean_free_path_along_best_axis_1e-16_ohm_m2": 15.1, "resistivity_times_mean_free_path_along_worst_axis_1e-16_ohm_m2": 33.9, "spin_polarisation_of_current_percent": 13}, "ground_state": {"method": "r²SCAN", "program": "dft", "energy_above_hull_meV_per_atom": 20, "magnetic_order": "ferromagnetic", "kind_of_order_is_decided_in_this_method": false}, "notes_on_the_results": {"notes": ["The plasma frequency is 3.39 eV in the ab plane and 2.14 along c, with a root mean square of 3.03.", "The resistivity times λ is 15.1 × 10⁻¹⁶ Ω m² in the ab plane and 33.9 along c, with a harmonic mean of 18.5.", "The mean plasma frequency is 2.28 eV for the majority spin and 2.00 eV for the minority spin, which add in squares. In these sums the two spins have 0.30 and 0.24 states per eV and atom, with root-mean-square velocities of 3.13 and 3.09 × 10⁵ m/s. With one relaxation time, the current's spin polarisation is 13%, in favour of the majority spin.", "The remaining notes are on the crystal's structure and ground state.", "The magnetic order is undecided, since the lowest states are too close to rank with confidence."]}, "run_times": {"this_property": ["r²SCAN single point with band energies, 13 runs (16 atoms, 1,152 k-points, spin-polarised): from 36 s (bands at 44 k-points) to 5.8 min (bands at 320 k-points) on 16 vCPUs, summing to 27 min.", "BoltzTraP2, band interpolation and Boltzmann transport, 5 runs (16 atoms): from 4 s (26 bands, 44 irreducible k-points) to 40 s (26 bands, 1,467 irreducible k-points) on 4 vCPUs (AMD EPYC), summing to 63 s.", "Together these used 7.3 vCPU-hours."]}}